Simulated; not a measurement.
{"formula": "Cs2HgCl", "space_group": "Cmcm", "property": "band gap", "method": {"name": "HSE06, without phonons or spin–orbit coupling", "program": "dft", "known_error": "In our tests HSE06 closed several narrow gaps, of up to 0.3 eV, and an optical one of 0.75 eV. A zero can also be false where the real crystal has a lower symmetry."}, "notes": ["The calculation keeps the crystal's symmetry, so it could miss a gap that needs orbitals or charges to order, or atoms to pair."], "values": {"band_gap_eV": 0.0, "band_gap_with_spin_orbit_eV": null}, "structure": {"cell": {"a": 5.014, "b": 28.802, "c": 4.981}, "sites": [["Cs", "4c", 0, 0.0744, 0.25], ["Cs", "4c", 0, 0.3122, 0.25], ["Hg", "4c", 0, 0.4717, 0.25], ["Cl", "4c", 0, 0.1941, 0.25]], "relaxed_in": "r²SCAN+rVV10", "starting_structure": "a calculated one from the Alexandria database"}, "ground_state": {"method": "r²SCAN+rVV10", "program": "dft", "energy_above_hull_meV_per_atom": 56, "band_gap_eV": 0.0, "band_gap_with_spin_orbit_eV": 0.0, "magnetic_order": "none"}, "notes_on_the_results": {"notes": ["HSE06 with spin–orbit coupling wasn't run, since so plain a metal would have no gap with it either."]}, "run_times": {"this_property": ["HSE06 single point with band energies (8 atoms, 60 k-points, bands at 7 k-points): 25 s on 16 vCPUs (Intel Xeon)."]}}